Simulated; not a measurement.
{"formula": "CaMn2Sb2", "space_group": "P-3m1", "property": "magnetocrystalline anisotropy and orbital moments", "method": {"name": "r²SCAN with spin–orbit coupling, in the projected form, by second variation", "program": "dft", "known_error": "On insulators with first-row d³ or high-spin d⁵ ions in our tests, it missed the measured anisotropy by up to 0.35 meV per magnetic atom. On eight of those in the DFT code, second variation missed by up to 0.13 meV, which was half of that crystal's measured value, and gave the wrong sign for one with a tiny anisotropy. r²SCAN has no unique form for spins that can tilt. On 60 random magnets with small cells, in the DFT code but with older PAW data and coarser k-meshes, the spin–orbit part in its multicollinear form, which we trust less, differed from the projected form's by a median of 21%, and had the other sign for 6. In the projected form, second variation came within 10% of self-consistent runs for 56 of the 58 of those that had both."}, "notes": ["In the calculated order, spins are opposed in all of the Mn–Mn pairs at 3.14 Å and in none at 4.50 Å. The real crystal's pattern can be another.", "None of the insulators with first-row d³ or high-spin d⁵ ions that we set against measurement had a measured anisotropy over 0.3 meV per magnetic atom. Where the calculated one was larger, PBE and r²SCAN have differed by as much as a factor of two or three.", "The anisotropy is for 0 K, and includes the dipolar energy. We haven't tested the orbital moments against measurements.", "The remaining notes are on the crystal's structure and ground state.", "A non-collinear magnetic order, of which none was calculated, may be lower.", "Without a U, the gap in r²SCAN+rVV10 of a compound with moments on an open d shell can be several times too narrow.", "With spin–orbit coupling a gap in r²SCAN+rVV10 is usually too narrow, so it needn't be nearer the real one than the gap without.", "r²SCAN+rVV10 can choose the wrong magnetic order, or give one to a crystal that really has none."], "values": {"anisotropy_constant_MJ_per_m3": -1.02, "anisotropy_energy_meV_per_magnetic_atom": -0.41, "easy_plane_at_right_angles_to": "c", "direction_is_clear_of_the_known_error": true, "orbital_moments_μB": {"spins along c": {"Mn": 0.011}, "spins along a": {"Mn": 0.029}}}, "structure": {"cell": {"a": 4.499, "c": 7.406}, "sites": [["Ca", "1a", 0, 0, 0], ["Mn", "2d", "1/3", "2/3", 0.3807], ["Sb", "2d", "1/3", "2/3", 0.7467]], "relaxed_in": "r²SCAN+rVV10", "starting_structure": "a calculated one from the Materials Project"}, "ground_state": {"method": "r²SCAN+rVV10", "program": "dft", "energy_above_hull_meV_per_atom": 0, "magnetic_order": "antiferromagnetic"}, "notes_on_the_results": {"notes": ["Spin–orbit coupling is added to the collinear state by second variation. In r²SCAN the spin moments within atomic spheres are Mn ±4.22 μB. Without spin–orbit coupling, and on a rough k-mesh, the gap is about 0.4 eV.", "The spins lie in the plane at right angles to c. Along c they cost 0.41 meV per magnetic atom more, so K = −1.02 MJ/m³, to within about 0.03 from the k-points and their smearing.", "In meV per magnetic atom, the energy along a less that along c is made of −0.367 from spin–orbit coupling in second variation and −0.045 from the dipolar fields between the atoms (without a sample's shape). Half the change in each element's spin–orbit energy is Ca +0.001, Mn −0.183, Sb −0.174. That splits what two elements cause together equally between them, and would add up to the first part if second order were exact.", "Orbital moments are means over a site's atoms, projected on orthogonalised (Löwdin) atomic orbitals, in second variation, and positive where parallel to the atom's spin.", "The dipolar part is summed over the spin density of the run without spin–orbit coupling. It leaves out each atom's field on itself, taking an atom to be all the points that lie nearest to it. With touching spheres as the atoms, it would be −0.046 meV per magnetic atom, in place of −0.045.", "In its projected form, r²SCAN sees the spin density only along the direction that is being tested, so a tilt of the spins away from that direction has no exchange field.", "The finest k-mesh has 3,888 points, with a smearing of 0.05 eV. The directions are compared by their free energies at that smearing. The PAW data and the cutoff, of 528 eV, are the defaults of the DFT code."]}, "run_times": {"this_property": ["r²SCAN single point (5 atoms, 144 k-points, spin-polarised): 16 s on 4 vCPUs (Intel Xeon).", "NumPy and SciPy, dipolar sum over the spin density: 4 s on 4 vCPUs (Intel Xeon).", "r²SCAN single point with force-theorem magnetic anisotropy, continued from the converged state, 2 runs (5 atoms, 144 k-points, spin-polarised): 1.8 min (1,152-point k-mesh for the non-self-consistent bands) and 3.3 min (3,888-point k-mesh for the non-self-consistent bands) on 4 vCPUs (Intel Xeon).", "Together these used 22 vCPU-minutes."]}}